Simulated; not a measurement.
{"formula": "ScGaBr4", "space_group": "C2/m", "property": "band gap", "method": {"name": "HSE06, without phonons or spin–orbit coupling, but for the values that name the coupling", "program": "dft", "known_error": "In our tests on 31 oxides and halides of Zn, Cd, Ga, In, Ge, Sn or Sb, HSE06's gap was nearly always narrower than the measured one, by 0.55 eV on average."}, "notes": ["Coordinates of k are in the reciprocal axes of the conventional cell."], "structure": {"cell": {"a": 14.05, "b": 3.941, "c": 7.621, "beta": 120.01}, "sites": [["Sc", "2a", 0, 0, 0], ["Ga", "2d", 0, 0.5, 0.5], ["Br", "4i", 0.1225, 0, 0.8364], ["Br", "4i", 0.3743, 0, 0.7441]], "relaxed_in": "r²SCAN+rVV10", "starting_structure": "a calculated one from the Alexandria database"}, "values": {"band_gap_eV": 2.0, "gap_type": "direct", "valence_top_at": "zone-boundary point k = (0, 0, 0.5)", "conduction_bottom_at": "zone-boundary point k = (0, 0, 0.5)", "least_direct_gap_eV": 2.0, "band_gap_with_spin_orbit_eV": 1.98}, "ground_state": {"method": "r²SCAN+rVV10", "program": "dft", "energy_above_hull_meV_per_atom": 88, "band_gap_eV": 1.3, "magnetic_order": "none"}, "notes_on_the_results": {"notes": ["The conduction bands are as low at the zone-boundary point k = (1, 0, 0), to within 0.01 eV.", "The gap with spin–orbit coupling is HSE06's, less the 0.02 eV that the coupling takes from the gap in r²SCAN on this structure."]}, "run_times": {"this_property": ["HSE06 single point with band energies (6 atoms, 108 k-points, bands at 4 k-points): 10 s on 16 vCPUs (Intel Xeon).", "r²SCAN single point, 2 runs (6 atoms): 6 s (48 k-points) and 10 s (225 k-points) on 4 vCPUs (Intel Xeon).", "r²SCAN single point with band energies, 2 runs (6 atoms, 48 k-points): 4 s (bands at 22 k-points) and 13 s (bands at 105 k-points) on 4 vCPUs.", "r²SCAN+SOC single point with band energies (6 atoms, 48 k-points, with a search for the band edges over many further k-points): 6 s on 16 vCPUs (AMD EPYC).", "Together these used 6.5 vCPU-minutes.", "Of these, the runs added for a study of the band edges with spin–orbit coupling (methods run: r²SCAN, r²SCAN+SOC) used 3.8 vCPU-minutes.", "A calculation may also rest on runs that weren't added for it."]}}